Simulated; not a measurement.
{"formula": "Y5V2O12", "space_group": "C2/m", "property": "effective masses", "method": {"name": "r²SCAN+U without spin–orbit coupling or phonons, as the bare bands' conductivity masses, averaged over each edge's carriers at 300 K", "program": "The DFT code and BoltzTraP2 26.3.1"}, "notes": ["A carrier's mass is the harmonic mean over directions.", "The distance to the next band is the least at one k-point, among the states within 0.1 eV of the edge.", "The moments are held in their order, which a real crystal may have lost at 300 K. Another order, even of nearly the same energy, can halve or double a heavy mass.", "Values are capped at 50 mₑ. A heavier mass is only rough, and the interpolation's noise can make it far too light.", "These masses can depend strongly on the U, and with the same U two codes differed by a quarter in one of our tests. Real carriers in such a crystal may hop as small polarons, which are left out.", "The remaining notes are on the crystal's structure and ground state.", "r²SCAN+U can choose the wrong magnetic order, or give one to a crystal that really has none.", "A U can give moments to a compound with one d electron that really has none, as it does the metal SrVO₃, and VO₂, whose ions really pair."], "caution": "Some of these results are doubtful; see the notes after them.", "values": {"electron_mass_mₑ": 3.7, "electron_masses_by_direction_mₑ": {"along b": 1.2, "along a": "over 50", "normal to the ab plane": "over 50"}, "electron_density_of_states_mass_mₑ": 7.9, "effective_density_of_conduction_states_at_300_K_per_cm3": 5.6e+20, "distance_to_the_next_conduction_band_of_its_spin_eV": 0.39, "hole_mass_mₑ": 9.4, "hole_masses_by_direction_mₑ": {"along b": 3.3, "at 2° from c": "over 50", "at 2° from the normal to the bc plane": "over 50"}, "hole_density_of_states_mass_mₑ": 10, "effective_density_of_valence_states_at_300_K_per_cm3": 8e+20, "distance_to_the_next_valence_band_of_its_spin_eV": 0.92}, "structure": {"cell": {"a": 12.128, "b": 5.733, "c": 7.27, "beta": 107.52}, "sites": [["Y", "2a", 0, 0, 0], ["Y", "4i", 0.3068, 0, 0.1421], ["Y", "4i", 0.3113, 0, 0.6699], ["V", "4h", 0, 0.2318, 0.5], ["O", "4i", 0.001, 0, 0.6844], ["O", "4i", 0.4997, 0, 0.323], ["O", "8j", 0.1537, 0.2504, 0.0766], ["O", "8j", 0.1582, 0.2572, 0.5781]], "relaxed_in": "r²SCAN+U (U = 1 eV on V)", "starting_structure": "a calculated one from the Alexandria database"}, "ground_state": {"method": "r²SCAN+U", "program": "dft", "energy_above_hull_meV_per_atom": 11, "magnetic_order": "antiferromagnetic", "kind_of_order_is_decided_in_this_method": false}, "notes_on_the_results": {"notes": ["Electrons: 1.22 mₑ along b, 4800 along a and over 100000 normal to the ab plane, with a harmonic mean of 3.65. Their density-of-states mass, with all bands and valleys, is 7.93 mₑ. At the edge's own wavevector, the next band of its spin lies 0.45 eV higher. Among the states within 0.1 eV of the edge, that vertical distance falls to about 0.39 eV.", "Holes: 3.30 mₑ along b, 62 at 2° from c and 700 at 2° from the normal to the bc plane, with a harmonic mean of 9.36. Their density-of-states mass, with all bands and valleys, is 10.1 mₑ. At the edge's own wavevector, the next band of its spin lies 1.04 eV lower. Among the states within 0.1 eV of the edge, that vertical distance falls to about 0.92 eV.", "The gap of these bands, 0.91 eV, is well under HSE06's, 1.70, but HSE06 can overstate the gaps of such compounds, so either may be the nearer.", "The magnetic cell is twice as large as the crystal's primitive cell. That folds the bands, so the next band can be the same one, brought from another wavevector.", "The remaining notes are on the crystal's structure and ground state.", "The magnetic order is undecided, since the lowest states are too close to rank with confidence.", "The gap depends on the order: in r²SCAN+U and on the same k-points, another state, with a net moment of 1.0 μB per formula unit, has a gap that is 0.13 eV narrower."], "on_the_method": {"known_error": "We have no test on magnets or on bands as narrow as its electrons' and holes', whose masses depend strongly on the functional and the U, and whose real carriers often hop as small polarons."}}, "run_times": {"this_property": ["r²SCAN+U single point with band energies, 6 runs (38 atoms, 200 k-points, spin-polarised): from 1.7 min (bands at 1 k-point) to 7.3 min (bands at 253 k-points) on 16 vCPUs, summing to 23 min.", "BoltzTraP2, band interpolation and Boltzmann transport (38 atoms, 6 bands, 505 irreducible k-points): 4 s on 4 vCPUs (AMD EPYC).", "Together these used 6.3 vCPU-hours."]}}